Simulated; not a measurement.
{"formula": "Mg6GeO8", "space_group": "Fm-3m", "property": "point defect", "of": {"defect": "F on O's site", "site": ["O", "24e", 0.2274, 0, 0]}, "method": {"name": "HSE06 supercell at one k-point, with the atoms held where r²SCAN left them after a search in PBEsol, and corrected for its size", "program": "VASP 6.6.1, with our DFT code for the band gap and the permittivities, and pydefect 0.10.1 for the correction", "known_error": "Twenty donors' levels were 0.13 eV from measured ones on average, but the eight deeper than 0.1 eV were 0.3 off and the worst 1.2."}, "notes": ["Only the nearest neighbours are listed, so longer bonds may be left out.", "The remaining notes are on the crystal's structure and ground state.", "The gap in r²SCAN is typically 20 to 30% too narrow, by our tests."], "caution": "Some of these results are doubtful; see the notes after them.", "values": {"host_band_gap_eV": 6.18, "stable_charges": [1, -1], "transition_levels": [{"charges": "+1/-1", "above_valence_band_eV": 5.24, "below_conduction_band_eV": 0.94}]}, "structure": {"cell": {"a": 8.386}, "sites": [["Mg", "24d", 0, 0.25, 0.25], ["Ge", "4a", 0, 0, 0], ["O", "8c", 0.25, 0.25, 0.25], ["O", "24e", 0.2274, 0, 0]], "relaxed_in": "r²SCAN", "starting_structure": "a calculated one from the Alexandria database"}, "ground_state": {"method": "r²SCAN", "program": "our DFT code", "energy_above_hull_meV_per_atom": 11, "magnetic_order": "none"}, "notes_on_the_results": {"notes": ["Charges from +1 to −1 were calculated, in a supercell of 90 atoms whose images lie 10.3 Å apart. There, at one mean-value k-point, away from Γ, VASP relaxed nine defect structures with PBEsol, and then, with r²SCAN, the best at each charge that the defect held. A relaxation stops, often at its first step in the second functional, once it is predicted to gain under 4 meV more in the first or 8 meV in the second, and that gain is counted. One that runs out of steps may have up to 50 meV left. The size correction (after Kumagai and Oba) uses a static permittivity of 8.7. Of two sites it is on the one that is lowest at a charge of +1, by 0.23 eV in PBEsol. Its other charges were started only there, and on another site its levels may differ.", "VASP then ran HSE06 on three of the defect's structures and on the perfect cell, with the atoms held. Those are the states that were stable in r²SCAN or might become so, and the hybrid hasn't tested any other charge. The valence-band top is the perfect cell's highest level, moved by r²SCAN's step from its k-point to the true top, and the gap of 6.2 eV is HSE06's by our DFT code.", "As the Fermi level rises through the gap, the defect's charge goes from +1 to −1. (+1/−1) lies 5.24 eV above the valence-band top and 0.94 eV below the conduction-band bottom. It takes more than one electron at once (negative U), and there the charge 0 lies 0.17 eV higher.", "Counting from the valence-band top, the study from r²SCAN's energies, in the same gap, has (+1/−1) at 5.23 eV.", "At a charge of +1, it has 4 Mg at 2.18 Å and 1 Ge at 2.21 Å, where O had 1 Ge at 1.91 Å and 4 Mg at 2.11 Å. At a charge of −1, it has 4 Mg at 2.23 Å, 1 Ge at 2.70 Å and 4 O at 2.71 Å, where O had 1 Ge at 1.91 Å and 4 Mg at 2.11 Å, and lies 0.9 Å off the site.", "HSE06 often makes so wide a gap too narrow, by a few tenths of an eV or, in the widest, by over 2 eV, so levels may lie further from one edge or both than is given, and one just inside the true gap may be missed."]}, "run_times": {"this_property": ["Our DFT code, r²SCAN single point (15 atoms, 4×4×4 k-mesh): 4 s on 4 vCPUs (AMD EPYC).", "Our DFT code, HSE06 single point with band energies (15 atoms, 4×4×4 k-mesh, bands at 1 k-point): 19 s on 16 vCPUs (AMD EPYC).", "Our DFT code, r²SCAN single point with band energies (15 atoms, 5×5×5 k-mesh, bands at 4 k-points): 4 s on 4 vCPUs (AMD EPYC).", "Our DFT code, r²SCAN DFPT Γ-point phonons, permittivity and Born charges with their ground state (15 atoms, 4×4×4 k-mesh, further k-points of its own for the field's response): 16 s on 16 vCPUs (AMD EPYC).", "pydefect, finite-size charge corrections, 10 runs: 3 s each on 4 vCPUs (AMD EPYC), summing to 30 s.", "Its runs, timed or not, include those on the perfect crystal, and the semilocal search for the defect's structures."]}}